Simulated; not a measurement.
{"formula": "SnSi2O6", "space_group": "C2/c", "property": "Mössbauer parameters", "of": {"nucleus": "119Sn"}, "method": {"name": "r²SCAN", "program": "dft", "known_error": "In our tests its isomer shifts missed 27 measured ones by 0.12 mm/s on average, and its splittings were typically a quarter off, and too large for tin(II)."}, "notes": ["The parameters are for atoms at rest. Velocities are for the γ ray of 23.87 keV. The splitting has the sign of eQVzz, for the excited level's tabulated quadrupole moment Q of −132 mb (Stone, IAEA, INDC(NDS)-0833, 2021).", "The isomer shift is against CaSnO₃ or SnO₂, from the density at the nucleus by a straight line that is fitted to the measured shifts of 27 sites. How well it ranks similar crystals hasn't been tested.", "Spin–orbit coupling is left out, which can move the gradients at and beside Sn. In our tests it moved some heavy elements' by next to nothing, and Bi's in Bi₂Se₃ by over half.", "The remaining notes are on the crystal's structure and ground state.", "The gap in r²SCAN is typically 20 to 30% too narrow, by our tests."], "values": {"sites": {"Sn": {"isomer_shift_mm_per_s": -0.07, "quadrupole_splitting_mm_per_s": 0.44, "Vzz_1e21_V_per_m2": -4.86, "asymmetry": 0.77, "Vzz_axis": "along a"}}}, "structure": {"cell": {"a": 9.703, "b": 8.918, "c": 5.355, "beta": 109.58}, "sites": [["Sn", "4e", 0, 0.1085, 0.25], ["Si", "8f", 0.1982, 0.4163, 0.2387], ["O", "8f", 0.1195, 0.0689, 0.6461], ["O", "8f", 0.143, 0.4934, 0.462], ["O", "8f", 0.1474, 0.2452, 0.1973]], "relaxed_in": "r²SCAN", "starting_structure": "a calculated one from the Materials Project"}, "ground_state": {"method": "r²SCAN", "program": "dft", "energy_above_hull_meV_per_atom": 52, "magnetic_order": "none"}, "notes_on_the_results": {"notes": ["By Löwdin's projections, Sn's valence shell holds 0.78 s and 1.39 p electrons, of which the p orbital along the axis of Vzz holds 0.47 electrons, and the two across it 0.46 each on average. These counts move charge from anions to cations, so they compare only between sites with like neighbours, and to about 0.03 electron. In our tests an imbalance of under 0.2 electron followed the gradient poorly. In a few test crystals an s electron was worth about +3.6 mm/s of shift, and a p electron −0.4."]}, "run_times": {"this_property": ["r²SCAN single point with electric field gradients (18 atoms, 175 k-points): 5 s on 16 vCPUs (AMD EPYC).", "r²SCAN single point (18 atoms, 175 k-points): 7 s on 16 vCPUs (AMD EPYC).", "Together these used 3.2 vCPU-minutes."]}}